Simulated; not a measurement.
{"formula": "Ca5Pd4", "space_group": "C2/m", "property": "plasma frequency and Fermi velocity", "method": {"name": "r²SCAN", "program": "The DFT code and BoltzTraP2 26.3.1", "known_error": "In our tests on 28 metals, its plasma frequencies missed the measured ones by 13% in the median and were mostly too high, most of all in the magnets Fe and FeSn, at 1.7 and 2.6 times the measured."}, "notes": ["BoltzTraP2 interpolated the bands from 2017 irreducible k-points. The sums over the Fermi surface are at 300 K, without spin–orbit coupling. The plasma frequency is Drude's, unscreened. All electrons are taken to have one mean free path λ, which isn't calculated. Correlations that make electrons heavier are left out."], "caution": "The crystal's structure or ground state is in some doubt; see the notes after the results.", "values": {"plasma_frequency_eV": 3.31, "rms_fermi_velocity_1e5_m_per_s": 5.41, "resistivity_times_mean_free_path_1e-16_ohm_m2": 25.9, "lowest_plasma_frequency_eV": 3.05, "highest_plasma_frequency_eV": 3.74, "resistivity_times_mean_free_path_along_best_axis_1e-16_ohm_m2": 20.2, "resistivity_times_mean_free_path_along_worst_axis_1e-16_ohm_m2": 31.4}, "structure": {"cell": {"a": 10.958, "b": 4.218, "c": 10.329, "beta": 111.89}, "sites": [["Ca", "2a", 0, 0, 0], ["Ca", "4i", 0.1055, 0, 0.3961], ["Ca", "4i", 0.2406, 0, 0.8213], ["Pd", "4i", 0.3861, 0, 0.3862], ["Pd", "4i", 0.4508, 0, 0.1584]], "relaxed_in": "r²SCAN", "starting_structure": "a calculated one from the Alexandria database"}, "ground_state": {"method": "r²SCAN", "program": "dft", "energy_above_hull_meV_per_atom": 23, "magnetic_order": "none"}, "notes_on_the_results": {"notes": ["The plasma frequency is 3.74 eV at 14° from [10−1], 3.10 at 11° from [101] and 3.05 along b, with a root mean square of 3.31. On their own k-mesh, these sums have 0.35 states per eV and atom at the Fermi level.", "The resistivity times λ is 20.2 × 10⁻¹⁶ Ω m² at 11° from [10−1], 29.1 at 7° from [101] and 31.4 along b, with a harmonic mean of 25.9.", "The remaining notes are on the crystal's structure and ground state.", "Another structure of this formula, one built by analogy with a form of Sr₅Pb₄, in space group Pnma, lies 22 meV per atom below the crystal."]}, "run_times": {"this_property": ["r²SCAN single point with band energies, 8 runs (9 atoms, 200 k-points): from 9 s (bands at 111 k-points) to 28 s (bands at 765 k-points) on 16 vCPUs, summing to 2.5 min.", "BoltzTraP2, band interpolation and Boltzmann transport, 4 runs (9 atoms, 5 bands): from 4 s (111 irreducible k-points) to 19 s (2,017 irreducible k-points) on 4 vCPUs (AMD EPYC), summing to 33 s.", "Together these used 41 vCPU-minutes."]}}